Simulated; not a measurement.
{"formula": "CaY2Se3", "space_group": "Immm", "property": "optical response and colour of a metal", "method": {"name": "r²SCAN", "program": "dft", "known_error": "In our tests on 21 metals, its reflectance near 633 nm missed the measured one by 4 percentage points in the median, but by 19 to 28 in copper, TiN and AuAl₂, and in an earlier test by 38 in VN."}, "notes": ["The spectrum is that of independent particles, without local fields or spin–orbit coupling. The free electrons' damping isn't calculated, but taken as 0.1 eV. The transitions between bands are smeared by 0.1 eV, and their lifetimes, which would smooth peaks and dips, are left out.", "A reflectance is a flat surface's at normal incidence, and the colour is that of its mirror reflection in daylight. They and ε are means over polarisations. The film is free-standing and has that mean ε, and the sunlight is AM1.5G. The sphere is far smaller than the wavelength, and a value for a range is a mean over photon energy. The dip is the lowest clear local minimum from 390 to 750 nm, and its place is only rough.", "The lowest plasmon is taken as the first energy at which ε₁ rises through zero with an ε₂ under 2, or under 5 if that zero is sharp. The strongest peak of energy loss can lie far higher."], "structure": {"cell": {"a": 4.087, "b": 5.796, "c": 12.345}, "sites": [["Ca", "2a", 0, 0, 0], ["Y", "4i", 0, 0, 0.3347], ["Se", "2d", 0.5, 0, 0.5], ["Se", "4j", 0.5, 0, 0.1675]], "relaxed_in": "r²SCAN", "starting_structure": "a calculated one from the Alexandria database"}, "values": {"unscreened_plasma_energy_of_free_electrons_eV": 4.83, "least_unscreened_plasma_energy_over_polarisations_eV": 3.9, "polarisation_of_plasmon_and_onset": "along b", "lowest_plasmon_eV": 2.16, "interband_onset_eV": null, "width_of_clear_window_above_plasmon_eV": 0.27, "reflectance_percent": {"450 nm": 7, "550 nm": 17, "633 nm": 55, "650 nm": 61}, "permittivity_at_633_nm": {"ε1": -2.0, "ε2": 1.5}, "dip_in_reflectance": {"wavelength_nm": 490, "reflectance_percent": 6}, "interband_ε2": {"0.5 eV": 12, "0.75 eV": 23, "1 eV": 6.2, "1.25 eV": 2.7, "1.5 eV": 1.7, "2 eV": 1.2, "3 eV": 0.93, "5 eV": 6.8}, "plasmonic_quality_−ε1/ε2_at_633_nm": 1.3, "colour_CIELAB": {"L*": 55, "a*": 34, "b*": 41, "C*": 54}, "sunlight_absorbed_by_an_opaque_piece_percent": 43, "daylight_through_a_10_nm_film_percent": 86, "width_of_hyperbolic_range_eV": 0.0, "absorption_of_a_small_sphere_in_water_um2_per_um3": {"400 to 700 nm": 29, "700 to 1350 nm": 22}, "mean_interband_ε2_from_800_to_2500_nm": 9.8}, "ground_state": {"method": "r²SCAN", "program": "dft", "energy_above_hull_meV_per_atom": 18, "magnetic_order": "none"}, "notes_on_the_results": {"notes": ["The free electrons' plasma energy is 4.83 eV (5.2 along a, 5.2 along b and 3.9 along c). The plasmon is given for light polarised along b, where the crystal conducts best. With the transitions between bands, the lowest plasmon lies at 2.16 eV, where that polarisation's ε₁ rises through zero and ε₂, with the free electrons' part, is 1.2. By axis, the lowest plasmons are: 2.24 eV along a, 2.16 eV along b and 2.32 eV (a zero at 0.54 eV is too damped) along c.", "Up to 8 eV, the mean ε₂ of the transitions between bands has a local peak of 24 at 0.7 eV. For light polarised along b, the ε₂ of the transitions between bands is already over 1 at 0.3 eV, the lowest energy that is looked at, so no onset is given. But it falls under 1 higher up. Counting only energies below 5 eV, it stays there longest from 1.14 eV, and that stretch ends at 2.43 eV. It stays under 1 from the plasmon up to 2.43 eV, which is a clear window of 0.27 eV.", "At 633 nm, by axis, ε is −1.9 + 1.2i along a, −1.3 + 1.2i along b and −2.7 + 2.0i along c. Depending on the polarisation, it reflects 59% along a, 48% along b and 58% along c, a contrast of 10 points by the unrounded values.", "Between 0.5 and 5 eV, a small sphere of it in water absorbs with its most prominent peak at 1.77 eV, where its cross-section for each volume is 111 μm² per μm³ and ε is −3.8 + 1.4i for the polarisation that absorbs most. The sphere's plasmon needs ε₁ near −3.5 and a small ε₂.", "From 7.60 eV to 7.91 eV, ε₁ is negative for one polarisation and positive for another, and that is the widest of several such stretches. But to count as hyperbolic it has to be larger in size than ε₂ in both, and no such range is 0.05 eV wide. Within that stretch it comes nearest at 7.83 eV, where ε is −0.36 + 6.8i along a, 0.40 + 7.2i along b and −0.30 + 6.9i along c.", "The remaining notes are on the crystal's structure and ground state.", "The crystal lies 18 meV per atom above another structure of this formula, one from OQMD in space group P-3m1."]}, "run_times": {"this_property": ["r²SCAN single point with independent-particle optics (6 atoms, 432 k-points, 99 bands, k·p interpolation between the k-points): 1.9 min on 4 vCPUs (AMD EPYC)."]}}